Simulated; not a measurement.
{"formula": "LuRh3B2", "space_group": "P6/mmm", "property": "Bader charges", "method": {"name": "r²SCAN, with Bader's analysis of the density", "program": "our DFT code", "known_error": "In our tests on over 100 crystals, our DFT code's and VASP's mean charges of an element differed by 0.01 e in the median, and by about 0.3 e at most, in perchlorates, where our DFT code's match a calculation with all the electrons."}, "notes": ["A Bader charge is not an oxidation state: in a salt it's usually smaller, and in an alloy it also counts how the atoms share the space.", "Our own script averages the atoms' charges, and gives any maximum of the density on a bond between two like atoms of a non-metal or metalloid to those atoms.", "Electrons between the atoms, as in an electride, count as an atom's unless the density has a maximum there."], "values": {"mean_charges_e": {"Lu": 1.72, "Rh": -0.52, "B": -0.08}, "mean_basin_volumes_Å3": {"Lu": 13.8, "Rh": 16.0, "B": 7.7}}, "structure": {"cell": {"a": 5.36, "c": 3.101}, "sites": [["Lu", "1a", 0, 0, 0], ["Rh", "3g", 0.5, 0, 0.5], ["B", "2c", "1/3", "2/3", 0]], "relaxed_in": "r²SCAN", "starting_structure": "a calculated one from the Materials Project"}, "ground_state": {"method": "r²SCAN", "program": "our DFT code", "energy_above_hull_meV_per_atom": 2, "magnetic_order": "none"}, "run_times": {"this_property": ["Our DFT code, r²SCAN single point with Bader charges (6 atoms, 1,296 k-points): 22 s on 4 vCPUs (AMD EPYC)."]}}